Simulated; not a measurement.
{"formula": "Zr3O3N2", "space_group": "Cmcm", "property": "doping limits", "method": {"name": "r²SCAN supercells of the charged native defects, at one k-point, relaxed in VASP, given their energies by single points in our DFT code, corrected for their size, and set against HSE06's band edges", "program": "VASP 6.6.1 for the supercells' structures, with our DFT code for their energies, our DFT code for the band edges and the permittivity, and pydefect 0.10.1 for the correction", "known_error": "Where two crystals' limits differed by 0.75 eV or more, the one with the lower value had reached the higher measured carrier density in 26 of 26 p-type pairs, mostly against three oxides, and 36 of 47 n-type ones, and in wide gaps the limits can be too hopeful by 0.7 eV or more. Those tests had VASP's energies for the supercells, and not our DFT code's. The cells weren't relaxed again in our DFT code, which would usually change the energies only slightly."}, "notes": ["The limits are from vacancies of Zr, O and N; interstitial Zr, O and N; the antisites O on N, O on Zr, N on Zr, Zr on O, Zr on N and N on O. Net charges are in brackets, with any spin. With its electrons paired, each is taken at its usual charges, or, if it has none, at growing charges of both signs, up to one that is too great for it, and beyond 4 only as far as its ions' full charges lead. Unpaired electrons are tried where one of those states has a level for them. A listed state needn't be the defect's stable one anywhere in the gap, and at a high charge may include carriers that the host traps beside it. The supercell has 80 atoms, and its images lie 10.6 Å apart. There, at one mean-value k-point, away from Γ, VASP relaxed 156 defect structures with PBEsol, and then, with r²SCAN, each defect's best at each charge that it held. A relaxation stops, often at its first step in the second functional, once it is predicted to gain under 4 meV more in the first or 8 meV in the second, and that gain is counted. One that runs out of steps may have up to 50 meV left. The size correction (after Kumagai and Oba) uses a static permittivity of 13 to 25 by axis.", "A limit is the Fermi level at which the first of these native defects costs nothing, and says nothing of whether a dopant dissolves or is shallow.", "The remaining notes are on the crystal's structure and ground state.", "The gap in r²SCAN is typically 20 to 30% too narrow, by our tests."], "caution": "Some of these results are doubtful; see the notes after them.", "structure": {"cell": {"a": 4.048, "b": 10.643, "c": 10.646}, "sites": [["Zr", "4c", 0, 0.1909, 0.25], ["Zr", "8f", 0, 0.1434, 0.5577], ["O", "4c", 0, 0.753, 0.25], ["O", "8f", 0, 0.0436, 0.1156], ["N", "8f", 0, 0.2987, 0.0789]], "relaxed_in": "r²SCAN", "starting_structure": "a calculated one from the Materials Project"}, "values": {"host_band_gap_eV": 4.08, "p_type_limit_above_valence_band_eV": 2.46, "n_type_limit_below_conduction_band_eV": 1.54, "growth_for_these_limits": "the best for each doping"}, "ground_state": {"method": "r²SCAN", "program": "our DFT code", "energy_above_hull_meV_per_atom": 7, "magnetic_order": "none"}, "notes_on_the_results": {"notes": ["Aligned by the mean electrostatic potential, HSE06's valence-band top lies 0.53 eV below r²SCAN's, and its conduction-band bottom 0.30 eV above r²SCAN's, whose gap is 3.25 eV with the supercell's settings. HSE06 can make a gap this wide too narrow, and both limits too hopeful. In our tests the limits were up to 0.7 eV too hopeful in main-group oxides and nitrides, and the gaps fell shortest in salts, while those of titanates and a tantalate were about right. The chemical potentials are bounded by the crystal's competing phases, calculated in our DFT code with r²SCAN at 0 K, and by N₂ and O₂ at 1000 K and 1 bar, with free energies from CODATA and the NIST-JANAF tables. Any lower form of its own formula is ignored. These energies put the crystal 7 meV per atom above its competing phases of other formulas, which is within the functional's error, so it is taken as level with them, which narrows the chemical potentials' range or fixes them.", "The formation energies and limits are from single points in our DFT code with r²SCAN, at the same k-point, on the structures that VASP relaxed in that functional. The elements' energies are our DFT code's too, as the chemical potentials are. The structures, the spins and the orbitals that decide which states count are VASP's. So are r²SCAN's own gap and band edges above.", "p-type limit: 2.46 eV, counted from the valence-band top into the gap. With the Fermi level there, O on N (+) costs nothing. This is with chemical potentials, counted from the elements at 0 K, of −2.90 eV for Zr, −4.16 eV for O and −1.03 eV for N, in equilibrium with N₂ gas at 1000 K and 1 bar, solid ZrO₂ from the Materials Project and solid Zr₂ON₂ from the Materials Project.", "In that growth, with the Fermi level at the valence-band top, the formation energies, in the order in which the donors would pin it, are −2.46 eV for O on N (+), −4.65 eV for interstitial Zr (3+, spin 1/2), −6.97 eV for Zr on N (5+), −8.34 eV for Zr on N (6+, spin 1/2), −6.94 eV for Zr on O (5+, spin 1/2), −8.24 eV for Zr on O (6+), −4.08 eV for the N vacancy (3+), −2.71 eV for the O vacancy (2+), −9.24 eV for Zr on N (7+), −2.41 eV for the N vacancy (2+, spin 1/2), −4.66 eV for Zr on N (4+, spin 1/2), −3.44 eV for Zr on O (4+), −2.42 eV for Zr on O (3+, spin 1/2), −2.10 eV for Zr on N (3+, spin 1), −0.44 eV for the O vacancy (+, spin 1/2), −0.20 eV for the N vacancy (+), 0.35 eV for Zr on O (2+), 0.51 eV for interstitial N (2+, spin 1/2), 0.68 eV for Zr on N (2+, spin 1/2), 1.82 eV for interstitial N (+, spin 1), 6.49 eV for N on Zr (3+), an uncertain amount for O on Zr (3+, spin 1/2), 7.20 eV for N on Zr (2+, spin 1/2), 3.61 eV for Zr on O (+, spin 1/2), 3.69 eV for Zr on N (+), 5.99 eV for N on Zr (+), 12.22 eV for O on Zr (2+) and 12.46 eV for O on Zr (+, spin 1/2). The energy of interstitial N (3+) isn't given, since its structure may not be the lowest. The energy of interstitial Zr (4+) isn't given, since its structure may not be the lowest. Where an amount is called uncertain, the potentials at the distant atoms, on which its correction for the supercell's size is aligned, disagree among themselves. Where a defect costs more at a greater charge, by these energies it never takes that charge with the Fermi level in the gap. O on N (+) has 4 Zr at 2.17 to 2.28 Å, where N had 4 Zr at 2.13 to 2.20 Å.", "n-type limit: 1.54 eV, counted from the conduction-band bottom into the gap. With the Fermi level there, N on O (−) costs nothing. This is with chemical potentials, counted from the elements at 0 K, of −2.80 eV for Zr, −4.21 eV for O and −1.10 eV for N, in equilibrium with solid ZrO₂ from the Materials Project, solid Zr₂ON₂ from the Materials Project and solid ZrN from our own calculations. The limit depends on how stable solid ZrN really is, for which only a predicted structure was used.", "In that growth, with the Fermi level at the conduction-band bottom, the formation energies, in the order in which the acceptors would pin it, are −1.54 eV for N on O (−), −0.62 eV for the Zr vacancy (4−), 1.06 eV for O on Zr (6−), 1.40 eV for N on Zr (5−), 1.10 eV for interstitial N (2−, spin 1/2), 2.80 eV for O on Zr (5−, spin 1/2), 2.30 eV for N on Zr (4−, spin 1/2), 2.75 eV for O on Zr (4−), 3.15 eV for the N vacancy (3−), 2.96 eV for the N vacancy (2−, spin 1/2), 4.49 eV for N on Zr (3−), 4.75 eV for O on Zr (3−, spin 1/2), 6.46 eV for Zr on O (4−), 5.91 eV for Zr on O (3−, spin 1/2), 6.22 eV for Zr on N (3−), 5.55 eV for Zr on O (2−), 5.61 eV for N on Zr (2−, spin 1/2), 2.90 eV for interstitial O (−, spin 1/2), 3.04 eV for the N vacancy (−, spin 1), 6.20 eV for Zr on N (2−, spin 1/2), 7.87 eV for O on Zr (2−), 5.71 eV for Zr on O (−, spin 1/2), 6.56 eV for Zr on N (−), 7.03 eV for N on Zr (−) and 10.10 eV for O on Zr (−, spin 1/2). The energy of interstitial N (−) isn't given, since its structure may not be the lowest. The energy of interstitial N (3−) isn't given, since its structure may not be the lowest. The energy of interstitial O (2−) isn't given, since its structure may not be the lowest. Where a defect costs more at a greater charge, by these energies it never takes that charge with the Fermi level in the gap. For the Zr vacancy (3−) there is only a rough estimate from PBEsol, by which it would pin the Fermi level later. N on O (−) has 4 Zr at 2.08 to 2.24 Å, where O had 4 Zr at 2.13 to 2.33 Å.", "O on Zr (4+) is left out, since it doesn't hold that charge here, and takes electrons from the valence band or from distant atoms. N on Zr (7−) and N on Zr (6−) are left out, since each doesn't hold that charge here, and gives electrons to the conduction band or to distant atoms. Whether a defect holds a charge was tested only in PBEsol or r²SCAN, so a state that is left out might be held with the Fermi level between r²SCAN's band edge and HSE06's. One of the runs for O on Zr (6−) gave no usable energy, so a cheaper form may have been missed. A hole or an electron in a wide orbital that is made of a band's own states is taken to move with that band's edge from r²SCAN to HSE06. The formation energies above include that change, which is 0.53 eV for interstitial O (−, spin 1/2), 0.61 eV for Zr on O (4−) and 0.30 eV for Zr on O (3−, spin 1/2).", "Another form of this crystal is 4 meV per atom lower, so this one may be unstable to a distortion that this supercell can't hold."]}, "run_times": {"this_property": ["Our DFT code, r²SCAN single point, 60 runs: from 5 s (16 atoms, 48 k-points) to 2.8 min (80 atoms, 1 k-point, spin-polarised, charged cell) on 4 vCPUs, summing to 67 min.", "Our DFT code, HSE06 single point with band energies (16 atoms, 24 k-points, bands at 2 k-points): 43 s on 16 vCPUs (Intel Xeon).", "Our DFT code, r²SCAN single point with band energies (16 atoms, 96 k-points, bands at 4 k-points): 10 s on 4 vCPUs (AMD EPYC 9R45).", "Our DFT code, r²SCAN DFPT Γ-point phonons, permittivity and Born charges with their ground state (16 atoms, 48 k-points, further k-points of its own for the field's response): 45 s on 16 vCPUs (AMD EPYC).", "pydefect, finite-size charge corrections, 218 runs: 2 to 5 s each on 4 vCPUs, summing to 9.3 min.", "Its runs, timed or not, include those on the perfect crystal, and any on an element, but not those behind its hull of competing phases."]}}